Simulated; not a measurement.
{"formula": "CrAu3", "space_group": "Pmmn", "property": "electric field gradients and quadrupole couplings", "method": {"name": "r²SCAN", "program": "dft", "known_error": "These runs use the DFT code's usual PAW data, as the ground state did."}, "notes": ["The gradients are for atoms at rest. Vzz is the tensor's principal value of largest size. A coupling is the size of eQVzz/h, for the isotope's tabulated quadrupole moment Q (Stone, IAEA, INDC(NDS)-0833, 2021). A site's number counts its element's sites in the structure's order.", "Spin–orbit coupling is left out, which can move the gradients at and beside Au. In our tests it moved some heavy elements' by next to nothing, and Bi's in Bi₂Se₃ by over half.", "The gradients are those of the magnetic state, whose order, uneven filling of the orbitals or slight distortion can give a site a gradient or an asymmetry that the structure's symmetry forbids. Where it makes a site's atoms differ, the largest is given. An NQR line leaves out the hyperfine field of that order, which would split it.", "The remaining notes are on the crystal's structure and ground state.", "r²SCAN puts the magnetic metals Cr, Fe and Co too low in energy beside many of their compounds, so one that has been made can seem unstable, most of all where that element is among its competing phases.", "r²SCAN can give a metal moments that are too large, or that the real one lacks, and can choose the wrong order."], "caution": "Some of these results are doubtful; see the notes after them.", "values": {"sites": {"Cr": {"Vzz_1e21_V_per_m2": 0.25, "asymmetry": 0.64, "isotope": "53Cr", "quadrupole_coupling_size_MHz": 0.897, "highest_NQR_line_MHz": 0.478}, "Au1": {"Vzz_1e21_V_per_m2": -4.91, "asymmetry": 0.63, "Vzz_axis": "at 32° to its shortest bond (to Au)", "isotope": "197Au", "quadrupole_coupling_size_MHz": 64.9, "highest_NQR_line_MHz": 34.5}, "Au2": {"Vzz_1e21_V_per_m2": -2.88, "asymmetry": 0.67, "Vzz_axis": "at 34° to its shortest bond (to Au)", "isotope": "197Au", "quadrupole_coupling_size_MHz": 38.2, "highest_NQR_line_MHz": 20.5}}}, "structure": {"origin_choice": 2, "cell": {"a": 4.799, "b": 5.731, "c": 4.95}, "sites": [["Cr", "2a", 0.25, 0.25, 0.1674], ["Au", "2b", 0.25, 0.75, 0.1609], ["Au", "4e", 0.25, 0.4995, 0.6687]], "relaxed_in": "r²SCAN", "starting_structure": "a calculated one from the Alexandria database"}, "ground_state": {"method": "r²SCAN", "program": "dft", "energy_above_hull_meV_per_atom": 6, "magnetic_order": "antiferromagnetic"}, "notes_on_the_results": {"notes": ["By Löwdin's projections in the DFT code, Au1's d orbitals hold 9.74 electrons, and dxy + dx²−y² − (dxz + dyz)/2 − dz² is 0.00, with z along the axis of Vzz; Au2's d orbitals hold 9.74 electrons, and dxy + dx²−y² − (dxz + dyz)/2 − dz² is +0.01, with z along the axis of Vzz. These counts move charge from anions to cations, so they compare only between sites with like neighbours, and to about 0.03 electron. A positive imbalance makes Vzz more positive, but uneven p orbitals, which aren't counted, often outweigh it.", "The gradient at Au1 and Au2 is less sure than the known error says. Those of linear gold(I) were 11 to 38% too small, and those of square-planar gold(III) up to 1.9 mm/s off, most of all where the measured one is near zero.", "At Cr, a coarser mesh of k-points may change the gradient by up to a quarter, or by 0.04 × 10²¹ V/m² where it is small.", "The remaining notes are on the crystal's structure and ground state.", "In its magnetic order, a distortion shifts atoms by up to 0.01 Å, which is averaged out in the structure that is given."]}, "run_times": {"this_property": ["r²SCAN single point with electric field gradients (16 atoms, 686 k-points, spin-polarised): 2.5 min on 16 vCPUs (Intel Xeon).", "r²SCAN single point with electric field gradients on a coarser k-mesh as a check (16 atoms, 336 k-points, spin-polarised): 1.9 min on 16 vCPUs (Intel Xeon).", "r²SCAN single point (16 atoms, 336 k-points, spin-polarised): 88 s on 16 vCPUs (Intel Xeon).", "Together these used 94 vCPU-minutes."]}}